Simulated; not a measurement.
{"formula": "Ti6O11(OH)2", "space_group": "C2/m", "property": "effective masses", "method": {"name": "r²SCAN without spin–orbit coupling or phonons, as the bare bands' conductivity masses, averaged over each edge's carriers at 300 K", "program": "The DFT code and BoltzTraP2 26.3.1"}, "notes": ["A carrier's mass is the harmonic mean over directions.", "The distance to the next band is the least at one k-point, among the states within 0.1 eV of the edge.", "Values are capped at 50 mₑ. A heavier mass is only rough, and the interpolation's noise can make it far too light.", "Coordinates of k are in the reciprocal axes of the conventional cell.", "The remaining notes are on the crystal's structure and ground state.", "In a wide-gap oxide of Ti, V, Nb, Ta, Mo or W, the gap in r²SCAN is typically 0 to 15% below the measured edge of absorption, by our tests."], "caution": "Some of these results are doubtful; see the notes after them.", "values": {"electron_mass_mₑ": 6.1, "electron_masses_by_direction_mₑ": {"along b": 2.5, "along a": 10, "normal to the ab plane": "over 50"}, "electron_density_of_states_mass_mₑ": 12, "effective_density_of_conduction_states_at_300_K_per_cm3": 1.1e+21, "conduction_bottom_at": "zone-boundary point k = (1, 0, 0)", "distance_to_the_next_conduction_band_eV": 0.05, "hole_mass_mₑ": 13, "hole_masses_by_direction_mₑ": {"at 20° from [10−1]": 9.4, "along b": 13, "at 6° from [101]": 19}, "hole_density_of_states_mass_mₑ": 17, "effective_density_of_valence_states_at_300_K_per_cm3": 1.8e+21, "valence_top_at": "near k = (1, 0.28, 0)", "distance_to_the_next_valence_band_eV": 0.0}, "structure": {"cell": {"a": 14.744, "b": 3.732, "c": 9.311, "beta": 97.46}, "sites": [["Ti", "4i", 0.1147, 0, 0.0914], ["Ti", "4i", 0.1656, 0, 0.4473], ["Ti", "4i", 0.2284, 0, 0.7712], ["O", "2a", 0, 0, 0], ["O", "4i", 0.0636, 0, 0.3009], ["O", "4i", 0.1249, 0, 0.6178], ["O", "4i", 0.1703, 0, 0.9233], ["O", "4i", 0.237, 0, 0.2505], ["O", "4i", 0.2971, 0, 0.5654], ["O", "4i", 0.357, 0, 0.8747], ["H", "4i", 0.0009, 0, 0.6859]], "relaxed_in": "r²SCAN", "starting_structure": "a calculated one from the Materials Project"}, "ground_state": {"method": "r²SCAN", "program": "dft", "energy_above_hull_meV_per_atom": 36, "magnetic_order": "none"}, "notes_on_the_results": {"notes": ["Electrons, whose edge lies at the zone-boundary point k = (1, 0, 0): 2.54 mₑ along b, 10.2 along a and 380 normal to the ab plane, with a harmonic mean of 6.08. Their density-of-states mass, with all bands and valleys, is 12.4 mₑ. At the edge's own wavevector, the next band lies 0.16 eV higher. Among the states within 0.1 eV of the edge, that vertical distance falls to about 0.05 eV.", "HSE06 puts the conduction bottom at zone-boundary point k = (1, 0, −0.5), so the electrons' masses may differ from these."], "on_the_method": {"known_error": "We have no test on bands as narrow as its electrons' and holes', whose masses depend strongly on the functional, and whose real carriers often hop as small polarons."}}, "run_times": {"this_property": ["r²SCAN single point with band energies, 5 runs (21 atoms, 40 k-points): from 8 s (bands at 69 k-points) to 19 s (bands at 320 k-points) on 16 vCPUs (AMD EPYC), summing to 71 s.", "r²SCAN single point with band energies (21 atoms, 40 k-points, bands at 2 k-points): 11 s on 4 vCPUs (AMD EPYC).", "BoltzTraP2, band interpolation and Boltzmann transport (21 atoms, 9 bands, 484 irreducible k-points): 7 s on 4 vCPUs (Intel Xeon).", "Together these used 20 vCPU-minutes."]}}